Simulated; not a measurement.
{"formula": "K2CoCr4O14·2H2O", "space_group": "P-1", "property": "band gap", "method": {"name": "HSE06, without phonons or spin–orbit coupling", "program": "dft", "known_error": "In our tests on 44 magnetic insulators of 3d metals, HSE06 missed the measured gap, mostly an edge of absorption, by 0.7 eV on average, and was usually too wide."}, "notes": ["The least direct gap is taken within one spin.", "Excitations within a partly filled d shell can absorb light far below this gap.", "Coordinates of k are in the reciprocal axes of the conventional cell.", "The remaining notes are on the crystal's structure and ground state.", "r²SCAN+U can choose the wrong magnetic order, or give one to a crystal that really has none."], "caution": "The crystal's structure or ground state is in some doubt; see the notes after the results.", "structure": {"cell": {"a": 6.751, "b": 7.704, "c": 7.839, "alpha": 88.67, "beta": 81.05, "gamma": 64.08}, "sites": [["K", "2i", 0.2943, 0.2578, 0.3275], ["Co", "1a", 0, 0, 0], ["Cr", "2i", 0.2562, 0.7979, 0.3381], ["Cr", "2i", 0.276, 0.4984, 0.8388], ["O", "2i", 0.0313, 0.7888, 0.4269], ["O", "2i", 0.164, 0.7176, 0.9213], ["O", "2i", 0.1526, 0.4768, 0.6887], ["O", "2i", 0.2055, 0.9499, 0.1833], ["O", "2i", 0.2446, 0.0474, 0.8318], ["O", "2i", 0.2775, 0.3456, 0.9834], ["O", "2i", 0.3707, 0.8599, 0.4734], ["O", "2i", 0.4434, 0.5622, 0.252], ["H", "2i", 0.1867, 0.096, 0.7252], ["H", "2i", 0.2606, 0.1537, 0.8856]], "relaxed_in": "r²SCAN+U (U = 2.3 eV on Co and 1 eV on Cr)", "starting_structure": "a calculated one from the Materials Project"}, "values": {"band_gap_eV": 2.95, "gap_type": "indirect, but nearly direct", "valence_top_at": "zone-boundary point k = (0.5, 0.5, 0.5)", "conduction_bottom_at": "zone-boundary point k = (0, 0, 0.5)", "least_direct_gap_eV": 2.98, "least_direct_gap_at": "zone-boundary point k = (0, 0, 0.5)", "sizes_of_the_largest_moments_within_atomic_spheres_μB": {"Co": 2.61}}, "ground_state": {"method": "r²SCAN+U", "program": "dft", "energy_above_hull_meV_per_atom": 2, "band_gap_eV": 2.14, "magnetic_order": "ferromagnetic", "kind_of_order_is_decided_in_this_method": false}, "notes_on_the_results": {"notes": ["Both edges belong to the minority spin.", "The remaining notes are on the crystal's structure and ground state.", "The magnetic order is undecided, since the lowest states are too close to rank with confidence."]}, "run_times": {"this_property": ["HSE06 single point with band energies (27 atoms, 3×3×3 k-mesh, bands at 7 k-points, spin-polarised): 2.0 min on 16 vCPUs (AMD EPYC)."]}}